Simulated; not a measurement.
{"formula": "BaCu2O2", "space_group": "I4_1/amd", "property": "point defect", "of": {"defect": "Cl on O's site"}, "method": {"name": "HSE06 supercell at one k-point, with the atoms held where r²SCAN left them after a search in PBEsol, and corrected for its size", "program": "VASP 6.6.1, with our DFT code for the band gap and the permittivities, and pydefect 0.10.1 for the correction", "known_error": "Twenty donors' levels were 0.13 eV from measured ones on average, but the eight deeper than 0.1 eV were 0.3 off and the worst 1.2."}, "notes": ["Charges from +1 to −1 were calculated, in a supercell of 50 atoms whose images lie 10.0 Å apart. There, at one mean-value k-point, away from Γ, VASP relaxed nine defect structures with PBEsol, and then, with r²SCAN, the best at each charge that the defect held. A relaxation stops, often at its first step in the second functional, once it is predicted to gain under 4 meV more in the first or 8 meV in the second, and that gain is counted. One that runs out of steps may have up to 50 meV left. The size correction (after Kumagai and Oba) uses a static permittivity of 11.0 to 16.5 by axis.", "Only the nearest neighbours are listed, so longer bonds may be left out.", "The remaining notes are on the crystal's structure and ground state.", "r²SCAN puts Cu's and Ag's filled d levels too high, so such a compound's gap is typically 0.8 to 1.5 eV too narrow, and can close."], "caution": "Some of these results are doubtful; see the notes after them.", "structure": {"origin_choice": 2, "cell": {"a": 5.729, "c": 10.033}, "sites": [["Ba", "4a", 0, 0.75, 0.125], ["Cu", "8d", 0, 0, 0.5], ["O", "8e", 0, 0.25, 0.1372]], "relaxed_in": "r²SCAN", "starting_structure": "a measured one from the Crystallography Open Database"}, "values": {"host_band_gap_eV": 2.58, "stable_charges": null, "transition_levels": [{"charges": "+1/-1", "above_valence_band_eV": null, "below_conduction_band_eV": null}]}, "ground_state": {"method": "r²SCAN", "program": "our DFT code", "energy_above_hull_meV_per_atom": 0, "magnetic_order": "none"}, "notes_on_the_results": {"notes": ["VASP then ran HSE06 on two of the defect's structures and on the perfect cell, with the atoms held. Those are the states that were stable in r²SCAN or might become so, and the hybrid hasn't tested any other charge. The valence-band top is the perfect cell's highest level, moved by r²SCAN's step from its k-point to the true top, and the gap of 2.6 eV is HSE06's by our DFT code.", "As the Fermi level rises through the gap, the defect's charge seems to go from +1 to −1. (+1/−1) isn't settled: at a charge of 0, the search for a trapped electron found only one that has at most a quarter of its orbital on any one atom, and whose depth this method can't give. Such a carrier can still be a small polaron that one atom shares with its neighbours. By r²SCAN or r²SCAN+rVV10, with the self-interaction taken out, most that we examined had over two thirds of their orbital on seven atoms. Whatever that state's energy, the charges +1 and −1 cross 2.33 eV above the valence-band top and 0.26 eV below the conduction-band bottom, so the donor level is at least that deep. The charge of −1 may not be stable at all, since the state at a charge of 0 may lie lower.", "Counting from the valence-band top, the study from r²SCAN's energies, in the same gap, has (+1/−1) unsettled at 2.23 eV. Not all of that study's levels are settled.", "At a charge of +1, it has 2 Cu at 2.20 Å and 3 Ba at 2.94 to 3.16 Å, where O had 2 Cu at 1.83 Å and 3 Ba at 2.63 to 2.87 Å, and lies 0.3 Å off the site, and 2 Cu atoms have moved 0.8 to 1.0 Å off their sites. At a charge of −1, it has 3 Cu at 2.33 to 2.62 Å and 3 Ba at 2.91 to 3.18 Å, where O had 2 Cu at 1.83 Å and 3 Ba at 2.63 to 2.87 Å, and lies 1.4 Å off the site, and 2 Cu atoms have moved 0.8 to 0.9 Å off their sites.", "HSE06 often makes so wide a gap too narrow, by a few tenths of an eV or, in the widest, by over 2 eV, so levels may lie further from one edge or both than is given, and one just inside the true gap may be missed."]}, "run_times": {"this_property": ["Our DFT code, r²SCAN single point (10 atoms, 75 k-points): 9 s on 4 vCPUs (Intel Xeon Platinum 8259CL).", "Our DFT code, HSE06 single point (10 atoms, 75 k-points): 19 s on 16 vCPUs (AMD EPYC).", "Our DFT code, r²SCAN single point with band energies (10 atoms, 5×5×5 k-mesh, bands at 4 k-points): 8 s on 4 vCPUs (AMD EPYC).", "Our DFT code, r²SCAN DFPT Γ-point phonons, permittivity and Born charges with their ground state (10 atoms, 5×5×5 k-mesh, 5×5×5 k-mesh for the density and further k-points of its own for the field's response): 31 s on 16 vCPUs (AMD EPYC).", "pydefect, finite-size charge corrections, 14 runs: 2 to 3 s each on 4 vCPUs (AMD EPYC), summing to 31 s.", "Its runs, timed or not, include those on the perfect crystal, and the semilocal search for the defect's structures."]}}